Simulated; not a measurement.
{"formula": "LaY7O12", "space_group": "I2_12_12_1", "property": "spin–orbit splittings at the band edges", "method": {"name": "r²SCAN with spin–orbit coupling", "program": "dft", "known_error": "In our tests on 11 semiconductors with no atom heavier than tellurium, r²SCAN's split-off energies were typically 5% under the measured ones (in Carrier and Wei, arXiv:cond-mat/0403409), while its gaps are usually too narrow, and its spin splittings have had only one test against measurement (Sakano et al., arXiv:1205.3005)."}, "notes": ["The bands, and so the gap, were made self-consistent with spin–orbit coupling, with no atom moved.", "Coordinates of k are in the reciprocal axes of the conventional cell.", "The remaining notes are on the crystal's structure and ground state.", "The gap in r²SCAN is typically 20 to 30% too narrow, by our tests."], "values": {"r²SCAN_gap_without_the_coupling_eV": 4.31, "r²SCAN_gap_with_the_coupling_eV": 4.29, "valence_top_at": "near k = (0.83, 0, 0)", "conduction_bottom_at": "Γ", "valence_spin_splitting_meV": 23, "valence_spin_splitting_coefficient_α_eV_Å": 0.12, "conduction_spin_splitting_meV": 0, "conduction_spin_splitting_coefficient_α_eV_Å": "under 0.05"}, "structure": {"cell": {"a": 10.697, "b": 10.707, "c": 10.721}, "sites": [["La", "4c", 0, 0.25, 0.2214], ["Y", "4a", 0.2852, 0, 0.25], ["Y", "4a", 0.7786, 0, 0.25], ["Y", "4b", 0.25, 0.214, 0], ["Y", "4b", 0.25, 0.7178, 0], ["Y", "4c", 0, 0.25, 0.7172], ["Y", "8d", 0.0025, 0.4989, 0.9955], ["O", "8d", 0.0977, 0.141, 0.869], ["O", "8d", 0.104, 0.3658, 0.3765], ["O", "8d", 0.1289, 0.4001, 0.6432], ["O", "8d", 0.1335, 0.0897, 0.134], ["O", "8d", 0.1394, 0.1305, 0.5988], ["O", "8d", 0.146, 0.3711, 0.0971]], "relaxed_in": "r²SCAN", "starting_structure": "a guess, made by putting other elements into another crystal's structure, and relaxing or resizing it with learned potentials"}, "ground_state": {"method": "r²SCAN", "program": "dft", "energy_above_hull_meV_per_atom": 13, "magnetic_order": "none"}, "notes_on_the_results": {"notes": ["Without the coupling, neither edge is a threefold level that lies clear of the other bands, so no split-off energy is given.", "Spins at the valence edge: the band's two branches lie 23 meV apart. The edge lies 0.098 Å⁻¹ from the zone-boundary point k = (0, 0, 1), where time reversal makes them meet, and 5.3 meV higher than the band there. Near that point they part by 2αk, with a linear coefficient α of 0.12 eV Å along [1 0 0] and next to nothing across it. The spins keep mostly to one axis, along [1 0 0]. Their component along it makes up 96% of their squared length, with each direction of k weighted by its splitting squared. By the same measure, Rashba's pattern makes up 0%.", "Spins at the conduction edge: the band's two branches lie within 1 meV of each other. Near Γ they have no splitting that is linear in k, or one with a coefficient under 0.05 eV Å."]}, "run_times": {"this_property": ["r²SCAN+SOC single point with band energies (40 atoms, 3×3×3 k-mesh, with a search for the band edges over many further k-points): 2.2 min on 16 vCPUs (AMD EPYC)."]}}